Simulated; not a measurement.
{"series": "The ions of WBrₙ, in the gas", "what_changes": "the number of Br ligands, n", "about": "These values are gathered from the members' own records, and the series may have further members that aren't given here. A pair of members is compared in the methods that have both. The methods disagree on it if two put it in opposite orders, each by more than any stated margin, and it's otherwise too close to tell if one is within that margin. Signs are counted likewise. A percentage is null where the mean size is within the margin. Agreement between methods doesn't show that they're right.", "quantities": [{"quantity": "the vertical ionisation energy, in eV", "methods_and_checks": ["Single points in PySCF, in a triple-zeta basis with diffuse functions (quadruple zeta for CCSD(T)), on ωB97X-D3(BJ) structures, with a shared spin–orbit shift and, unless the value is vertical, zero-point energy. A member may never have been made. The check that follows covers only the members that are marked as within it. On 24 measured vertical ionisation energies of transition metals' compounds (d⁰ and d¹⁰ halides and oxides, metallocenes and two carbonyls), ωB97M-V is off by a mean of 0.22 eV (2.3%), which passes the limit of 5% that was set beforehand, as do its trends."], "members": [{"member": "WBr", "note": "The spin–orbit shift, which is only rough for a transition metal's ions, is 0.14 eV for this value.", "ωB97M-V": 7.96, "PBE0-D3(BJ)": 8.0, "r²SCAN-D4": 7.99, "B2GP-PLYP-D3(BJ)": 7.87, "CCSD(T)": 7.92}, {"member": "WBr2", "ωB97M-V": 8.17, "PBE0-D3(BJ)": 8.08, "r²SCAN-D4": 7.95, "B2GP-PLYP-D3(BJ)": 7.95, "CCSD(T)": 8.01}, {"member": "WBr3", "ωB97M-V": 8.28, "PBE0-D3(BJ)": 8.13, "r²SCAN-D4": 7.94, "B2GP-PLYP-D3(BJ)": 7.97, "CCSD(T)": 8.09}, {"member": "WBr4", "ωB97M-V": 8.19, "PBE0-D3(BJ)": 7.96, "r²SCAN-D4": 7.8, "B2GP-PLYP-D3(BJ)": 7.71, "CCSD(T)": 7.91}, {"member": "WBr5", "note": "ωB97M-V is 0.39 eV from CCSD(T) for this value, so the main value is unsure.", "ωB97M-V": 8.65, "PBE0-D3(BJ)": 8.28, "r²SCAN-D4": 8.02, "B2GP-PLYP-D3(BJ)": 7.98, "CCSD(T)": 8.27}, {"member": "WBr6", "ωB97M-V": 10.01, "PBE0-D3(BJ)": 9.59, "r²SCAN-D4": 9.4, "B2GP-PLYP-D3(BJ)": 9.81, "CCSD(T)": 9.78}], "agreement": {"margin": 0.05, "all methods": {"on_each_member's_sign": {"agree": 6, "disagree": 0}, "on_each_pair's_order": {"agree": 7, "disagree": 1, "too_close_to_tell": 7}}, "PBE0-D3(BJ) against ωB97M-V": {"on_each_member's_sign": {"agree": 6, "disagree": 0}, "on_each_pair's_order": {"agree": 12, "disagree": 0, "too_close_to_tell": 3}, "mean_difference": -0.203, "mean_absolute_difference_as_percent_of_the_mean_size": 2.5, "mean_absolute_difference_in_changes_between_members_as_percent_of_their_mean_size": 27.3}, "r²SCAN-D4 against ωB97M-V": {"on_each_member's_sign": {"agree": 6, "disagree": 0}, "on_each_pair's_order": {"agree": 9, "disagree": 1, "too_close_to_tell": 5}, "mean_difference": -0.36, "mean_absolute_difference_as_percent_of_the_mean_size": 4.3, "mean_absolute_difference_in_changes_between_members_as_percent_of_their_mean_size": 38.4}, "B2GP-PLYP-D3(BJ) against ωB97M-V": {"on_each_member's_sign": {"agree": 6, "disagree": 0}, "on_each_pair's_order": {"agree": 10, "disagree": 1, "too_close_to_tell": 4}, "mean_difference": -0.328, "mean_absolute_difference_as_percent_of_the_mean_size": 3.8, "mean_absolute_difference_in_changes_between_members_as_percent_of_their_mean_size": 32.5}, "CCSD(T) against ωB97M-V": {"on_each_member's_sign": {"agree": 6, "disagree": 0}, "on_each_pair's_order": {"agree": 13, "disagree": 0, "too_close_to_tell": 2}, "mean_difference": -0.213, "mean_absolute_difference_as_percent_of_the_mean_size": 2.5, "mean_absolute_difference_in_changes_between_members_as_percent_of_their_mean_size": 17.8}}}, {"quantity": "the adiabatic ionisation energy, in eV", "methods_and_checks": ["Single points in PySCF, in a triple-zeta basis with diffuse functions (quadruple zeta for CCSD(T)), on ωB97X-D3(BJ) structures, with a shared spin–orbit shift and, unless the value is vertical, zero-point energy. A member may never have been made. Each ion has the lowest form that any start reached. Other isomers weren't searched for, and may lie lower. The check that follows covers only the members that are marked as within it. On 23 measured adiabatic ionisation energies of transition metals' compounds (small oxides, carbonyls, Cp compounds and three monofluorides), ωB97M-V is off by a mean of 0.22 eV (2.9%), which passes the limit of 5% that was set beforehand, as do its trends."], "members": [{"member": "WBr", "note": "The spin–orbit shift, which is only rough for a transition metal's ions, is 0.15 eV for this value.", "ωB97M-V": 7.81, "PBE0-D3(BJ)": 7.84, "r²SCAN-D4": 7.84, "B2GP-PLYP-D3(BJ)": 7.72, "CCSD(T)": 7.79}, {"member": "WBr2", "ωB97M-V": 7.94, "PBE0-D3(BJ)": 7.86, "r²SCAN-D4": 7.76, "B2GP-PLYP-D3(BJ)": 7.75, "CCSD(T)": 7.84}, {"member": "WBr3", "note": "The singlet of WBr3⁺ lies too close to its triplet to be sure of its spin.", "ωB97M-V": 8.1, "PBE0-D3(BJ)": 7.95, "r²SCAN-D4": 7.79, "B2GP-PLYP-D3(BJ)": 7.82, "CCSD(T)": 7.98}, {"member": "WBr4", "ωB97M-V": 8.0, "PBE0-D3(BJ)": 7.78, "r²SCAN-D4": 7.67, "B2GP-PLYP-D3(BJ)": 7.59, "CCSD(T)": 7.82}, {"member": "WBr5", "ωB97M-V": 8.56, "PBE0-D3(BJ)": 8.21, "r²SCAN-D4": 8.01, "B2GP-PLYP-D3(BJ)": 7.99, "CCSD(T)": 8.28}, {"member": "WBr6", "note": "WBr6⁺ has 1 stretched or broken W–Br bond (3.95 Å) and 1 new Br–Br contact at a bonding distance (2.27 Å). So this value isn't comparable with an intact ion's.", "ωB97M-V": 8.53, "PBE0-D3(BJ)": 8.83, "r²SCAN-D4": 9.1, "B2GP-PLYP-D3(BJ)": 9.15, "CCSD(T)": 8.83}], "agreement": {"margin": 0.05, "all methods": {"on_each_member's_sign": {"agree": 6, "disagree": 0}, "on_each_pair's_order": {"agree": 9, "disagree": 3, "too_close_to_tell": 3}}, "PBE0-D3(BJ) against ωB97M-V": {"on_each_member's_sign": {"agree": 6, "disagree": 0}, "on_each_pair's_order": {"agree": 11, "disagree": 2, "too_close_to_tell": 2}, "mean_difference": -0.0783, "mean_absolute_difference_as_percent_of_the_mean_size": 2.3, "mean_absolute_difference_in_changes_between_members_as_percent_of_their_mean_size": 72.4}, "r²SCAN-D4 against ωB97M-V": {"on_each_member's_sign": {"agree": 6, "disagree": 0}, "on_each_pair's_order": {"agree": 9, "disagree": 3, "too_close_to_tell": 3}, "mean_difference": -0.128, "mean_absolute_difference_as_percent_of_the_mean_size": 4.0, "mean_absolute_difference_in_changes_between_members_as_percent_of_their_mean_size": 121.2}, "B2GP-PLYP-D3(BJ) against ωB97M-V": {"on_each_member's_sign": {"agree": 6, "disagree": 0}, "on_each_pair's_order": {"agree": 11, "disagree": 2, "too_close_to_tell": 2}, "mean_difference": -0.153, "mean_absolute_difference_as_percent_of_the_mean_size": 4.4, "mean_absolute_difference_in_changes_between_members_as_percent_of_their_mean_size": 124.6}, "CCSD(T) against ωB97M-V": {"on_each_member's_sign": {"agree": 6, "disagree": 0}, "on_each_pair's_order": {"agree": 11, "disagree": 0, "too_close_to_tell": 4}, "mean_difference": -0.0667, "mean_absolute_difference_as_percent_of_the_mean_size": 2.0, "mean_absolute_difference_in_changes_between_members_as_percent_of_their_mean_size": 60.5}}}, {"quantity": "the adiabatic electron affinity, in eV", "methods_and_checks": ["Single points in PySCF, in a triple-zeta basis with diffuse functions (quadruple zeta for CCSD(T)), on ωB97X-D3(BJ) structures, with a shared spin–orbit shift and, unless the value is vertical, zero-point energy. A member may never have been made. Each ion has the lowest form that any start reached. Other isomers weren't searched for, and may lie lower. The check that follows covers only the members that are marked as within it. On 36 measured adiabatic electron affinities of transition metals' compounds (mostly oxides and carbonyls, with only two halides), ωB97M-V is off by a mean of 0.20 eV (9.8%), which passes the limit of 12% that was set beforehand, as do its trends."], "members": [{"member": "WBr", "note": "The methods disagree on the spin of WBr⁻: the septet is lower in r²SCAN-D4, by up to 0.07 eV. The relaxed WBr⁻ is taken as the quintet in every method. The spin–orbit shift, which is only rough for a transition metal's ions, is 0.26 eV for this value.", "ωB97M-V": 1.74, "PBE0-D3(BJ)": 1.4, "r²SCAN-D4": 1.34, "B2GP-PLYP-D3(BJ)": 1.59, "CCSD(T)": 1.73}, {"member": "WBr2", "note": "The quartet of WBr2⁻ lies too close to its sextet to be sure of its spin.", "ωB97M-V": 2.0, "PBE0-D3(BJ)": 2.05, "r²SCAN-D4": 2.0, "B2GP-PLYP-D3(BJ)": 1.96, "CCSD(T)": 2.09}, {"member": "WBr3", "ωB97M-V": 2.11, "PBE0-D3(BJ)": 2.02, "r²SCAN-D4": 1.95, "B2GP-PLYP-D3(BJ)": 1.95, "CCSD(T)": 2.1}, {"member": "WBr4", "ωB97M-V": 2.47, "PBE0-D3(BJ)": 2.27, "r²SCAN-D4": 2.09, "B2GP-PLYP-D3(BJ)": 2.17, "CCSD(T)": 2.39}, {"member": "WBr5", "ωB97M-V": 3.73, "PBE0-D3(BJ)": 3.4, "r²SCAN-D4": 3.24, "B2GP-PLYP-D3(BJ)": 3.29, "CCSD(T)": 3.56}, {"member": "WBr6", "ωB97M-V": 4.57, "PBE0-D3(BJ)": 4.12, "r²SCAN-D4": 3.9, "B2GP-PLYP-D3(BJ)": 3.9, "CCSD(T)": 4.25}], "agreement": {"margin": 0.05, "all methods": {"on_each_member's_sign": {"agree": 6, "disagree": 0}, "on_each_pair's_order": {"agree": 14, "disagree": 0, "too_close_to_tell": 1}}, "PBE0-D3(BJ) against ωB97M-V": {"on_each_member's_sign": {"agree": 6, "disagree": 0}, "on_each_pair's_order": {"agree": 14, "disagree": 0, "too_close_to_tell": 1}, "mean_difference": -0.227, "mean_absolute_difference_as_percent_of_the_mean_size": 8.8, "mean_absolute_difference_in_changes_between_members_as_percent_of_their_mean_size": 17.2}, "r²SCAN-D4 against ωB97M-V": {"on_each_member's_sign": {"agree": 6, "disagree": 0}, "on_each_pair's_order": {"agree": 14, "disagree": 0, "too_close_to_tell": 1}, "mean_difference": -0.35, "mean_absolute_difference_as_percent_of_the_mean_size": 12.6, "mean_absolute_difference_in_changes_between_members_as_percent_of_their_mean_size": 22.1}, "B2GP-PLYP-D3(BJ) against ωB97M-V": {"on_each_member's_sign": {"agree": 6, "disagree": 0}, "on_each_pair's_order": {"agree": 14, "disagree": 0, "too_close_to_tell": 1}, "mean_difference": -0.293, "mean_absolute_difference_as_percent_of_the_mean_size": 10.6, "mean_absolute_difference_in_changes_between_members_as_percent_of_their_mean_size": 21.1}, "CCSD(T) against ωB97M-V": {"on_each_member's_sign": {"agree": 6, "disagree": 0}, "on_each_pair's_order": {"agree": 14, "disagree": 0, "too_close_to_tell": 1}, "mean_difference": -0.0833, "mean_absolute_difference_as_percent_of_the_mean_size": 4.1, "mean_absolute_difference_in_changes_between_members_as_percent_of_their_mean_size": 13.2}}}, {"quantity": "the peak of the total cross section for ionisation by electrons, in Å²", "methods_and_checks": ["The binary-encounter-Bethe (BEB) model, on PySCF's Hartree–Fock orbitals with its threshold moved to DFT's ionisation energy, or on G₀W₀'s levels from ωB97X-D3(BJ). Both have core potentials beyond Ne. On 1 measured peak cross section of a transition metal's compound, BEB on Hartree–Fock's levels is off by 0.30 Å² (2.0%), but that is too few to judge."], "members": [{"member": "WBr", "BEB on Hartree–Fock's levels": 10.6, "BEB on G₀W₀'s levels": 11.7}, {"member": "WBr2", "BEB on Hartree–Fock's levels": 13.0, "BEB on G₀W₀'s levels": 14.8}, {"member": "WBr3", "BEB on Hartree–Fock's levels": 16.2, "BEB on G₀W₀'s levels": 18.4}, {"member": "WBr4", "BEB on Hartree–Fock's levels": 19.4, "BEB on G₀W₀'s levels": 22.3}, {"member": "WBr5", "BEB on Hartree–Fock's levels": 22.9, "BEB on G₀W₀'s levels": 26.9}, {"member": "WBr6", "BEB on Hartree–Fock's levels": 27.1, "BEB on G₀W₀'s levels": 31.8}], "agreement": {"BEB on G₀W₀'s levels against BEB on Hartree–Fock's levels": {"on_each_member's_sign": {"agree": 6, "disagree": 0}, "on_each_pair's_order": {"agree": 15, "disagree": 0}, "mean_difference": 2.78, "mean_absolute_difference_as_percent_of_the_mean_size": 15.3, "mean_absolute_difference_in_changes_between_members_as_percent_of_their_mean_size": 21.9}}}, {"quantity": "the mean static electronic polarisability, in Å³", "methods_and_checks": ["ωB97M-V without its VV10 term, in PySCF, with all electrons in x2c-TZVPPall and diffuse functions. The polarisability is the electronic part alone, from the dipole in small static fields. The check that follows covers only the members that are marked as within it. On 16 measured polarisabilities (of hydrides, halides, three metallocenes and OsO4), ωB97M-V is off by a mean of 0.31 Å³ (3.6%), which passes the limit of 6% that was set beforehand, as do its trends."], "members": [{"member": "WBr", "ωB97M-V": 11.7}, {"member": "WBr2", "ωB97M-V": 13.3}, {"member": "WBr3", "ωB97M-V": 15.9}, {"member": "WBr4", "ωB97M-V": 20.2}, {"member": "WBr5", "ωB97M-V": 24.3}, {"member": "WBr6", "ωB97M-V": 29.4}]}]}